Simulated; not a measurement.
{"material": "amorphous Zr₅₇Mg₄₃ oxide", "nominal_atomic_percent": {"Mg": 16.73, "O": 61.09, "Zr": 22.18}, "how_its_cells_were_made": "The learned potential PET-MAD-S 1.6 cooled 6 melts of about 99 atoms (starting temperature 3500 to 3900 K) at 80 to 740 K/ps, with its pressure corrected to DFT's, to 45% of their starting temperature, and then to 300 K in a few ps. VASP, in r²SCAN+rVV10 without spin, then relaxed each glass's atoms and volume at 0 K. Springs kept the hot anions from pairing. So fast a quench leaves more disorder than a real glass has, and the composition may really crystallise or unmix.", "cell": "Number 1 of 6. One cell's values scatter about the glass's.", "atoms_in_the_cell": {"Mg": 17, "O": 61, "Zr": 22}, "structure": {"method": "A learned potential's quench, last relaxed in r²SCAN+rVV10 by our DFT code.", "cubic_cell_side_angstrom": 10.736, "positions_angstrom": {"Mg": [[10.01, 4.2, 3.27], [2.78, 9.71, 8.51], [3.55, 4.08, 3.21], [3.36, 9.36, 2.69], [2.69, 1.03, 6.54], [7.47, 1.04, 0.22], [7.82, 6.57, 3.0], [10.52, 8.73, 2.99], [0.63, 3.14, 8.16], [1.06, 4.04, 5.49], [7.24, 3.74, 5.04], [0.05, 0.01, 9.34], [4.53, 6.86, 8.75], [2.17, 6.62, 4.1], [4.78, 4.06, 0.13], [6.43, 9.08, 3.01], [8.74, 9.16, 1.02]], "O": [[6.53, 10.24, 1.4], [5.21, 4.61, 2.12], [9.5, 2.69, 8.06], [8.51, 2.31, 5.47], [2.32, 8.04, 5.68], [8.15, 5.75, 1.21], [5.76, 8.31, 9.58], [10.57, 0.04, 3.25], [6.26, 7.38, 1.83], [9.55, 10.59, 5.78], [0.25, 7.7, 7.38], [5.99, 2.12, 1.1], [8.87, 2.33, 2.33], [3.98, 0.25, 9.43], [1.12, 6.36, 10.21], [6.9, 2.29, 7.95], [4.02, 10.2, 6.92], [8.25, 8.01, 10.22], [8.28, 4.97, 6.75], [0.12, 5.54, 4.56], [3.97, 7.62, 3.67], [2.81, 7.9, 9.03], [0.74, 1.88, 9.74], [10.4, 7.88, 1.08], [0.32, 2.71, 4.18], [6.92, 10.43, 6.94], [4.94, 7.44, 6.9], [6.65, 4.41, 10.43], [4.42, 2.12, 6.82], [5.66, 4.72, 5.82], [4.67, 6.07, 10.63], [3.46, 2.14, 3.4], [3.77, 0.24, 1.4], [9.12, 10.39, 8.48], [8.18, 6.72, 4.94], [10.5, 4.24, 1.32], [2.87, 4.75, 4.96], [8.49, 8.51, 2.94], [1.27, 10.57, 7.63], [9.28, 5.35, 9.4], [2.01, 10.73, 4.97], [1.55, 9.95, 10.33], [2.64, 5.64, 2.37], [4.77, 10.15, 3.81], [8.07, 4.61, 3.44], [7.46, 10.59, 4.02], [6.31, 8.23, 4.92], [6.58, 5.98, 8.47], [3.32, 5.35, 7.98], [3.74, 8.39, 0.95], [8.42, 2.79, 10.55], [6.55, 0.03, 9.55], [1.29, 1.7, 1.54], [8.18, 7.95, 7.05], [0.49, 5.02, 7.23], [9.39, 0.27, 0.43], [6.41, 2.56, 3.63], [1.64, 8.55, 2.51], [3.38, 2.96, 10.31], [10.25, 8.21, 4.93], [1.96, 2.83, 6.75]], "Zr": [[1.59, 6.46, 8.26], [2.58, 1.32, 10.73], [9.84, 6.32, 6.15], [7.92, 4.03, 8.73], [8.24, 8.96, 5.13], [0.78, 9.37, 6.04], [5.08, 9.82, 0.08], [5.23, 1.21, 2.84], [3.84, 4.05, 6.56], [6.76, 6.52, 10.54], [1.48, 1.3, 3.5], [5.45, 0.76, 7.86], [8.55, 1.2, 7.16], [6.66, 6.44, 6.41], [1.68, 8.17, 0.46], [8.96, 1.11, 3.95], [10.01, 5.91, 0.37], [7.22, 3.68, 1.78], [4.33, 8.72, 5.47], [10.16, 2.19, 0.64], [4.35, 6.55, 1.9], [7.62, 9.09, 8.63]]}}, "density": {"method": "The volume that VASP's r²SCAN+rVV10 gave after the learned potential's quench.", "known_error": "It was 4% from the measured density (root mean square) in 45 oxide glasses and dense films.", "g_per_cm3": 4.56}, "thermal_conductivity": {"method": "Calculated by the harmonic theory of Allen and Feldman, in r²SCAN+rVV10 without spin, by our plane-wave PAW DFT code. That relaxed the cell's atoms again at its volume, to 0.003 eV/Å, and found its force constants by perturbation theory, at 500 eV and Γ. They were interpolated to 4×4×4 wavevectors, with the long-ranged forces of the Born charges. A mode's diffusivity sums its couplings to the others by the heat flux, and we gave that sum's delta function a Gaussian's standard deviation of 1.2 meV, which is four spacings of the lower half of the modes. The modes have Bose–Einstein statistics, and the structure is frozen at every temperature. Anharmonicity, the long free paths of sound waves, any electrons' heat and a film's interfaces are left out.", "known_error": "It usually reads low, and it failed its check on films. For about 55 bulk oxide glasses at room temperature, it gave a median 0.8 of the measured value, and 0.65 to 1.1 for eight in ten. About a quarter of those were measured as diffusivities, which we multiplied by our own heat capacities. For 19 oxide and nitride films the median was 0.8 too, but that range was 0.5 to 1.6, and it predicted the changes between one laboratory's films no better than assuming none. In–Zn and In–Ga–Zn oxides read 0.45 to 0.75, and no oxide of Hf or Zr could be checked. Other temperatures are nearly unchecked, and the cold values can be much lower still, as Si₃N₄'s was at 100 K.", "cautions": ["Some of these results are doubtful; see the notes after them."], "at_300_k_w_per_m_k": 1.05, "along_x_y_and_z_at_300_k_w_per_m_k": [1.08, 1.09, 0.992], "by_temperature_w_per_m_k": {"100 K": 0.489, "150 K": 0.711, "200 K": 0.869, "250 K": 0.978, "300 K": 1.05, "400 K": 1.14, "500 K": 1.19, "600 K": 1.22}, "notes_on_the_results": {"cautions": ["In this cell, some interpolated modes away from Γ are imaginary, and are left out."]}}, "dielectric_response": {"method": "Perturbation theory in r²SCAN+rVV10 by our DFT code, on a shifted 2×2×2 mesh, with the ions' part from the harmonic modes at Γ. One soft mode can dominate that part in a cell.", "known_error": "These weren't themselves checked against measurements. In 356 oxide cells both constants were a median 2% above those of a method in VASP, whose static constant erred by about 25% against measured oxides. That one was 1.6 to 1.8 times too high for five of nine films with much La or Zr, and only 0.4 to 0.6 of the four highest measured constants, those of Nb₂O₅, SrTa₂O₆, LaLuO₃ and a bismuth borate.", "electronic_dielectric_constant": 3.94, "static_dielectric_constant": 20.2, "mean_born_charges_e": {"Mg": 2.1, "O": -2.33, "Zr": 4.83}}, "notes_on_the_results": {"remarks": ["3 of the 6 melts showed Bragg peaks at first, and ended amorphous only when cooled again, faster."]}, "run_times": ["r²SCAN+rVV10 relaxation, perturbation theory with a field and Allen–Feldman sums in our DFT code (100 atoms): 543 s on 16 vCPUs (AMD EPYC)."]}